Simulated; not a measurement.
{"formula": "Fr2CoO3", "space_group": "Cmcm", "property": "magnetic ground state among collinear orders", "method": {"name": "r²SCAN+U (U = 2.3 eV on Co)", "program": "dft", "known_error": "On oxides and halides with a U in our tests, it told rightly whether a magnet has a net moment or is an antiferromagnet in 158 of 184, missed measured ordered moments by 0.3 μB on average, and gave an order to 10 of 11 that really have none."}, "notes": ["The moments are spins alone, and a site's is that within a sphere whose radius is about 0.4 of its atom's shortest bond.", "A label such as O2 counts that element's sites, in the structure's order.", "The values with spin–orbit coupling rest on a further run, with no atom moved and the spins started along c. All the others leave it out.", "Nearly all the compounds of Fr from which the hull is built are copies of like elements' compounds, so a missing competing phase is likelier than usual.", "In our tests on oxides, the gap in r²SCAN with a U missed measured ones by 0.5 eV on average, and was about as often too wide as too narrow."], "caution": "Some of these results are doubtful; see the notes after them.", "values": {"magnetic_order": "antiferromagnetic", "kind_of_order_is_decided_in_this_method": true, "net_moment_μB_per_formula_unit": 0.0, "site_moments_μB": {"Co": [2.84, -2.84], "O2": [0.47, -0.47]}, "with_spin_orbit": {"sizes_of_spin_moments_μB": {"Co": 2.84, "O": {"from": 0.0, "to": 0.47}}}, "without_it_on_the_same_k_points": {"sizes_of_spin_moments_μB": {"Co": 2.84, "O": {"from": 0.0, "to": 0.47}}}, "list_of_orders": [{"order": "the ground state's order (spins opposed in all of the Co–Co pairs at 3.74 Å, all at 5.72 Å, none at 7.00 Å and none at 7.47 Å)", "energy_meV_per_magnetic_atom": -277}, {"order": "spins opposed in all of the Co–Co pairs at 3.74 Å, all at 5.72 Å, none at 7.00 Å and all at 7.47 Å", "energy_meV_per_magnetic_atom": -277}, {"order": "spins opposed in all of the Co–Co pairs at 3.74 Å, none at 5.72 Å, all at 7.00 Å and half at 7.47 Å", "energy_meV_per_magnetic_atom": -276}, {"order": "spins opposed in half of the Co–Co pairs at 3.74 Å, half at 5.72 Å, none at 7.00 Å and half at 7.47 Å", "energy_meV_per_magnetic_atom": -147}, {"order": "parallel spins", "energy_meV_per_magnetic_atom": 0}]}, "structure": {"cell": {"a": 13.449, "b": 6.942, "c": 6.067}, "sites": [["Fr", "8g", 0.1519, 0.2824, 0.25], ["Co", "4c", 0, 0.8477, 0.25], ["O", "4a", 0, 0, 0], ["O", "8g", 0.1105, 0.7144, 0.25]], "relaxed_in": "r²SCAN+U (U = 2.3 eV on Co)", "starting_structure": "a guess, made by putting other elements into another crystal's structure, with its cell estimated from like compounds, by learned potentials and a fit to DFT's volumes"}, "ground_state": {"method": "r²SCAN+U", "program": "dft", "energy_above_hull_meV_per_atom": 17}, "notes_on_the_results": {"notes": ["By their coarse meshes of k-points, the list's energies can be several meV off.", "The crystal lies 17 meV per atom above another structure of this formula, one built by analogy with a form of Cs₂CoO₃, in space group Cmce.", "Spins are opposed in all of the Co–Co pairs at 3.70 Å. The spins form alternating (101) layers, 2.8 Å apart. The pairs that O bridges at over 140° are Co–O–Co at 3.70 Å (180°), all opposed.", "This is the lowest state found from nine collinear starts. The list's distances and energies, per Co, are from rougher runs with fewer k-points, on the structure relaxed from parallel spins. With the two compared states relaxed and with the full k-points, this state lies 289 meV per Co below parallel spins. The list leaves out further states, from −147 up."]}}